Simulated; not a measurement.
{"formula": "SrFe4Sn6", "space_group": "Fmm2", "property": "orbital make-up of the electronic states", "method": {"name": "r²SCAN, with Löwdin's projections of the states", "program": "our DFT code", "known_error": "In our tests on 61 crystals, our DFT code and VASP agreed within 0.05 eV on a centre and 1 point on a share nine times in ten, but another choice of orbitals often changes a share by 10 to 60% of itself, and typically moves a centre by 0.1 eV, or by 0.3 for an early metal's d and 0.7 for a metal's p."}, "notes": ["Our DFT code projects the states on free atoms' orbitals, made orthogonal by Löwdin's method, and our own script averages over energy, so counts and shares are approximate.", "A shell's centre is the mean energy of the middle 80% of its filled states, over all its element's atoms, and its marks are the means around their 10% and 90% points. Its count includes its share of the bonds, so a formally empty shell has one too.", "Energies are from the Fermi level, and states are counted down to −12 eV, or −17 for Sn 5s and Sn 5p. A shell may have gaps between its marks, so its centre is a mean and needn't be a level. Weight in a distant band can pull a mark far out, and the centre too.", "Densities of states are of both spins, and are converged to about 5%, except beside narrow peaks and in dips. Those at the Fermi level are averaged over about 0.1 eV, so beside a steep edge they take in its tail.", "The rest of the states lies in shells that aren't named, such as most elements' outer s, or in no orbital, as between the atoms. Most metals' empty p shells aren't projected on, so their neighbours' counts and shares take in part of that weight.", "The empty d shell of Sr is projected on for the shares, and not for the counts.", "The d shell of Sr is wide enough to take in part of the neighbours' states, so its weight at the Fermi level can be too high.", "These states are calculated without spin–orbit coupling, which would split Sn 5p.", "The remaining notes are on the crystal's structure and ground state.", "r²SCAN puts the magnetic metals Cr, Fe and Co too low in energy beside many of their compounds, so one that has been made can seem unstable, most of all where that element is among its competing phases. r²SCAN puts grey tin, the reference for Sn, about 0.1 eV per atom too far below white tin, the metal (against the real difference in Mehl et al., arXiv:2010.07168). So a metal's formation energy can be about 0.1 eV too high for each Sn atom, as our fit to measured intermetallics also finds, with a wide scatter. That changes its energy above the hull only where elemental Sn is a competing phase.", "r²SCAN can give a metal moments that are too large, or that the real one lacks, and can choose the wrong order."], "values": {"filled_shells": {"Fe 3d": {"electrons_per_atom": 6.8, "centre_eV": -2.76, "lower_mark_eV": -4.6, "upper_mark_eV": -0.9}, "Sn 5s": {"electrons_per_atom": 1.6, "centre_eV": -7.41, "lower_mark_eV": -9.9, "upper_mark_eV": -2.7}, "Sn 5p": {"electrons_per_atom": 2.8, "centre_eV": -3.14, "lower_mark_eV": -7.2, "upper_mark_eV": -0.8}}, "states_at_the_fermi_level_per_eV_per_atom": 0.4, "mean_states_per_eV_per_atom_in_ranges_from_the_fermi_level": {"−1.5 to 0 eV": 0.64, "−0.3 to 0 eV": 0.43, "0 to 0.3 eV": 0.55, "0 to 1.5 eV": 0.65}, "shares_at_the_fermi_level_percent": {"Fe 3d": 42, "Sn 5p": 39, "Sn 5s": 8, "Sr 4d": 5, "the rest": 6}, "states_at_the_fermi_level_per_eV_per_atom_of_its_element": {"Sr 4d": 0.23, "Fe 3d": 0.46, "Sn 5s": 0.058, "Sn 5p": 0.29}}, "structure": {"cell": {"a": 9.592, "b": 10.329, "c": 9.53}, "sites": [["Sr", "4a", 0, 0, 0], ["Fe", "8c", 0, 0.149, 0.4456], ["Fe", "8d", 0.1297, 0, 0.5941], ["Sn", "8b", 0.25, 0.25, 0.0085], ["Sn", "8c", 0, 0.2099, 0.7232], ["Sn", "8d", 0.1882, 0, 0.304]], "relaxed_in": "r²SCAN", "starting_structure": "a calculated one from the Alexandria database"}, "ground_state": {"method": "r²SCAN", "program": "our DFT code", "energy_above_hull_meV_per_atom": 159, "magnetic_order": "ferromagnetic"}, "notes_on_the_results": {"notes": ["Within 1.5 eV of the Fermi level the density of states, per eV and atom and averaged over about 0.1 eV, is highest (1.03) at the upper end of that range. Within 1.5 eV of the Fermi level it is lowest (0.37) at −0.10 eV.", "The remaining notes are on the crystal's structure and ground state.", "The crystal's relaxation began in space group Cm with 11 atoms in the primitive cell, and ended within 0.03 Å of the higher symmetry of space group Fmm2."]}, "run_times": {"this_property": ["Our DFT code, r²SCAN single point with density of states, 2 runs (11 atoms, 7×7×7 k-mesh, 13×13×13 k-mesh for the density of states, spin-polarised): 2.2 to 5.7 min each on 16 vCPUs.", "Of these, the runs added for the analysis of the shells (methods run: r²SCAN) used 36 vCPU-minutes.", "Of these, the runs added for the analysis of the Fermi level (methods run: r²SCAN) used 90 vCPU-minutes.", "A calculation may also rest on runs that weren't added for it."]}}